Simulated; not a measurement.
{"material": "amorphous Hf₀.₉Si₀.₁O₁.₄₅N₀.₃₆ on Si", "family": "amorphous insulators on silicon, germanium and other cubic channels", "design": {"channel": "Si", "host": "Hf", "guest": "Si", "share": 0.1, "nitrogen": 0.2}, "what": "one periodic stack of amorphous Hf₀.₉Si₀.₁O₁.₄₅N₀.₃₆ and Si(001), with two interfaces", "formula": "Hf37N18O71Si92", "method": "A stack is periodic, with two abrupt interfaces on Si(001), and has no native oxide, interlayer, hydrogen or fixed charge. The insulator has just enough extra anions to take the electrons of the faces' cut bonds. The insulator was melted and quenched between the faces by the learned potential PET-MAD, with every mass set to 25 u, under restraints that keep the channel whole, its back bonds free of anions, the anions apart and the film unpolarised. Then r²SCAN relaxed it for up to about eight steps at one k-point, with the channel's inner planes held, and lined up the two sides by the potentials at their atoms. The insulator's edges are medians over 6 cells of the glass alone, which PET-MAD quenched and r²SCAN relaxed. They are from PBE0 with 1/ε∞ of exact exchange, in one snapshot of PET-MAD's zero-point and 300 K vibrations. The channel's edges are HSE06's at r²SCAN's lattice, with the valence edge raised as spin–orbit coupling raises r²SCAN's. The code is our DFT code, but for the channel's lattice and spin–orbit shift and the glass's ε∞, which are VASP's.", "check_against_measurements": {"summary": "This method failed its check, against internal photoemission from one group on 12 channels and photoemission from seven groups on silicon. Between channels, a change in the insulator's conduction edge over the channel's valence edge was 0.68 eV off (root mean square), where 0.5 was allowed and predicting no change gives 0.70. A change of insulator was 0.69 eV off for electrons, against 0.64, and 0.87 for holes, against 0.92. Without silica, both were about twice as far off as predicting no change. Against internal photoemission, the conduction edges of insulators other than silica lay 0.5 eV too low on silicon, on average, and 0.5 eV too high on germanium. Barriers for holes were 0.7 eV too high on average, and Al₂O₃'s and HfO₂'s on silicon 0.9 to 2.3 eV too high. Nine of the alloy channels weren't compared, SiGe among them. The channel's gap, which the barrier for electrons subtracts, is unchecked, as are the density, the permittivity and the bonds.", "properties": {}}, "caveats": ["The potential feels no long-range field, and it sets where the ions near the interface end up, and so the interface's dipole. Melting eight pairs again in r²SCAN moved their mean barriers by up to 0.7 eV, and the standard errors leave that out.", "A stack has a gap if r²SCAN gives it over 0.3 eV at its one k-point. The others are averaged in, and the mean is unsound if they are the majority.", "By our own rule, a cell is partly crystallised if its cations' strongest Bragg peak is over half a perfect crystal's. Glassy ones have 0.15 to 0.4 of it, and some lie between.", "The hybrid's gaps of these glasses can miss those of real films by about 2 eV either way. Silica's is 9.9 eV against a measured 8.9 (Afanas'ev and Stesmans, 2000)."], "against_photoemission": "This very pair wasn't compared. In the check's Hf₀.₉Si₀.₁O₂ on Si, the insulator's conduction edge over the channel's valence edge is 0.25 eV below one group's measured value, and the barrier for holes is 0.63 eV above one group's measured value. Nitrogen moves the valence edge, and this design may miss by another amount.", "this_stack": {"electron_barrier_ev": 1.246, "hole_barrier_ev": 2.578, "r2scan_gap_at_one_k_point_ev": 1.08}, "mean_of_all_stacks": {"electron_barrier_ev": 1.272, "hole_barrier_ev": 2.552, "percent_with_a_gap": 80.0}, "partly_crystallised": false, "strongest_bragg_peak_of_the_cations": 0.181, "mean_atom_of_the_channel_faces": {"bonds_to_insulator_anions": 2.0, "bonds_to_insulator_cations": 0.0, "bonds_along_the_face": 0.0, "share_with_under_four_bonds": 0.0}, "largest_force_left_ev_angstrom": 0.386, "quench_ps": 13.8, "structure_from_learned_potential": {"lattice_angstrom": [[10.88, 0.0, 0.0], [0.0, 10.88, 0.0], [0.0, 0.0, 30.678]], "sites_fractional": [["Si", 0.016, 0.0149, 0.4367], ["Si", 0.2159, 0.224, 0.4414], ["Si", 0.9656, 0.4803, 0.445], ["Si", 0.279, 0.7883, 0.4498], ["Si", 0.4711, 0.0029, 0.451], ["Si", 0.7784, 0.2582, 0.4461], ["Si", 0.5233, 0.515, 0.4417], ["Si", 0.717, 0.73, 0.4508], ["Si", 0.118, 0.3803, 0.4013], ["Si", 0.37, 0.1278, 0.3989], ["Si", 0.1333, 0.8718, 0.3988], ["Si", 0.3759, 0.6334, 0.4034], ["Si", 0.6328, 0.3704, 0.4001], ["Si", 0.8759, 0.127, 0.396], ["Si", 0.6188, 0.8847, 0.4068], ["Si", 0.864, 0.6289, 0.4024], ["Si", 0.0017, 0.2538, 0.3538], ["Si", 0.2514, 0.9994, 0.3538], ["Si", 0.999, 0.7476, 0.3569], ["Si", 0.2508, 0.5042, 0.3577], ["Si", 0.501, 0.2506, 0.3558], ["Si", 0.7455, 0.9975, 0.3566], ["Si", 0.5018, 0.7555, 0.3575], ["Si", 0.7501, 0.5005, 0.3549], ["Si", 0.125, 0.125, 0.3103], ["Si", 0.375, 0.375, 0.3103], ["Si", 0.125, 0.625, 0.3103], ["Si", 0.375, 0.875, 0.3103], ["Si", 0.625, 0.125, 0.3103], ["Si", 0.875, 0.375, 0.3103], ["Si", 0.625, 0.625, 0.3103], ["Si", 0.875, 0.875, 0.3103], ["Si", 0.0, 0.0, 0.266], ["Si", 0.25, 0.25, 0.266], ["Si", 0.0, 0.5, 0.266], ["Si", 0.25, 0.75, 0.266], ["Si", 0.5, 0.0, 0.266], ["Si", 0.75, 0.25, 0.266], ["Si", 0.5, 0.5, 0.266], ["Si", 0.75, 0.75, 0.266], ["Si", 0.125, 0.375, 0.2216], ["Si", 0.375, 0.125, 0.2216], ["Si", 0.125, 0.875, 0.2216], ["Si", 0.375, 0.625, 0.2216], ["Si", 0.625, 0.375, 0.2216], ["Si", 0.875, 0.125, 0.2216], ["Si", 0.625, 0.875, 0.2216], ["Si", 0.875, 0.625, 0.2216], ["Si", 0.0, 0.25, 0.1773], ["Si", 0.25, 0.0, 0.1773], ["Si", 0.0, 0.75, 0.1773], ["Si", 0.25, 0.5, 0.1773], ["Si", 0.5, 0.25, 0.1773], ["Si", 0.75, 0.0, 0.1773], ["Si", 0.5, 0.75, 0.1773], ["Si", 0.75, 0.5, 0.1773], ["Si", 0.125, 0.125, 0.133], ["Si", 0.375, 0.375, 0.133], ["Si", 0.125, 0.625, 0.133], ["Si", 0.375, 0.875, 0.133], ["Si", 0.625, 0.125, 0.133], ["Si", 0.875, 0.375, 0.133], ["Si", 0.625, 0.625, 0.133], ["Si", 0.875, 0.875, 0.133], ["Si", 0.0039, 0.9984, 0.0885], ["Si", 0.2468, 0.2507, 0.0916], ["Si", 0.9998, 0.5015, 0.0883], ["Si", 0.2477, 0.7524, 0.0858], ["Si", 0.499, 0.9996, 0.088], ["Si", 0.751, 0.2484, 0.0879], ["Si", 0.4973, 0.5021, 0.088], ["Si", 0.7489, 0.7518, 0.0888], ["Si", 0.1218, 0.3675, 0.0467], ["Si", 0.3634, 0.1239, 0.0475], ["Si", 0.127, 0.8818, 0.0399], ["Si", 0.3714, 0.6251, 0.0413], ["Si", 0.6254, 0.3755, 0.0443], ["Si", 0.882, 0.1251, 0.045], ["Si", 0.6195, 0.8709, 0.0431], ["Si", 0.8826, 0.6354, 0.0445], ["Si", 0.0251, 0.2278, 0.9984], ["Si", 0.2317, 0.0302, 0.9949], ["Si", 0.9779, 0.7822, 0.9959], ["Si", 0.2562, 0.4755, 0.0024], ["Si", 0.4631, 0.2729, 0.0076], ["Si", 0.7721, 0.9786, 0.0057], ["Si", 0.5191, 0.7247, 0.996], ["Si", 0.7375, 0.5259, 0.0054], ["N", 0.1678, 0.0516, 0.8706], ["O", 0.4156, 0.8607, 0.8597], ["O", 0.9427, 0.0714, 0.8966], ["Hf", 0.4533, 0.8239, 0.7957], ["Hf", 0.513, 0.079, 0.6581], ["Hf", 0.2715, 0.1112, 0.747], ["Hf", 0.6126, 0.1365, 0.9173], ["O", 0.0086, 0.9783, 0.6079], ["O", 0.3728, 0.182, 0.7936], ["O", 0.95, 0.9537, 0.4786], ["Si", 0.103, 0.7592, 0.7585], ["Hf", 0.4109, 0.3309, 0.9107], ["N", 0.3885, 0.4974, 0.6362], ["Hf", 0.0591, 0.2795, 0.6745], ["N", 0.1565, 0.215, 0.612], ["O", 0.6799, 0.6672, 0.8861], ["O", 0.99, 0.3233, 0.8644], ["Hf", 0.4137, 0.9399, 0.5421], ["Hf", 0.3294, 0.0036, 0.891], ["N", 0.9346, 0.4643, 0.6854], ["N", 0.47, 0.6295, 0.8207], ["O", 0.5993, 0.2825, 0.5581], ["N", 0.1606, 0.4342, 0.6541], ["N", 0.8717, 0.8639, 0.851], ["N", 0.8756, 0.1979, 0.7048], ["Hf", 0.8508, 0.7412, 0.6364], ["O", 0.4919, 0.7749, 0.5561], ["O", 0.0299, 0.877, 0.7768], ["O", 0.1757, 0.5135, 0.9602], ["O", 0.4816, 0.2038, 0.9598], ["O", 0.8098, 0.5901, 0.594], ["O", 0.9995, 0.6547, 0.7439], ["Hf", 0.5276, 0.3857, 0.6109], ["N", 0.5022, 0.0832, 0.5013], ["Hf", 0.0904, 0.5864, 0.6838], ["Hf", 0.9541, 0.0601, 0.7383], ["N", 0.1315, 0.1333, 0.974], ["O", 0.4378, 0.2615, 0.6523], ["O", 0.0249, 0.6955, 0.6389], ["O", 0.0658, 0.387, 0.5604], ["N", 0.9625, 0.5774, 0.8664], ["O", 0.6883, 0.1306, 0.6464], ["Hf", 0.0918, 0.6536, 0.5306], ["Hf", 0.3319, 0.5875, 0.7733], ["O", 0.0373, 0.7348, 0.9493], ["Hf", 0.6952, 0.8507, 0.7146], ["N", 0.4497, 0.1518, 0.8787], ["O", 0.7687, 0.6851, 0.6943], ["O", 0.3138, 0.0224, 0.6763], ["Hf", 0.8354, 0.9409, 0.9121], ["Si", 0.0325, 0.2458, 0.5761], ["Hf", 0.3303, 0.3916, 0.6913], ["O", 0.2394, 0.3133, 0.902], ["O", 0.0184, 0.1414, 0.5399], ["O", 0.5572, 0.1585, 0.7163], ["O", 0.6258, 0.6183, 0.9892], ["O", 0.2055, 0.7306, 0.4917], ["N", 0.6793, 0.3899, 0.6516], ["O", 0.503, 0.3538, 0.8365], ["O", 0.0564, 0.0672, 0.6817], ["Hf", 0.4394, 0.2802, 0.5106], ["Si", 0.4851, 0.2046, 0.8261], ["O", 0.7901, 0.9748, 0.7495], ["O", 0.8941, 0.0969, 0.8068], ["Hf", 0.3609, 0.8421, 0.6945], ["O", 0.6144, 0.1436, 0.8113], ["O", 0.4218, 0.7144, 0.7407], ["O", 0.7347, 0.6236, 0.7881], ["Hf", 0.1052, 0.6087, 0.912], ["O", 0.2651, 0.6596, 0.89], ["Hf", 0.2255, 0.4035, 0.5942], ["O", 0.478, 0.7584, 0.9466], ["Hf", 0.1774, 0.0357, 0.6262], ["Hf", 0.6973, 0.265, 0.7019], ["Hf", 0.5888, 0.4813, 0.7955], ["O", 0.6178, 0.6177, 0.4633], ["O", 0.6243, 0.8647, 0.7856], ["O", 0.7139, 0.0489, 0.9617], ["O", 0.52, 0.0376, 0.5874], ["O", 0.3766, 0.3322, 0.5669], ["O", 0.7481, 0.7673, 0.5015], ["Hf", 0.7329, 0.0051, 0.8128], ["Hf", 0.8645, 0.0792, 0.6387], ["O", 0.6457, 0.307, 0.9111], ["O", 0.3691, 0.3796, 0.983], ["O", 0.7021, 0.4073, 0.749], ["O", 0.2616, 0.9655, 0.574], ["O", 0.315, 0.9776, 0.9541], ["O", 0.2322, 0.5841, 0.5687], ["Hf", 0.8489, 0.5324, 0.7412], ["O", 0.1166, 0.1173, 0.4529], ["N", 0.8645, 0.8778, 0.977], ["O", 0.4755, 0.4368, 0.4836], ["O", 0.4929, 0.5041, 0.9103], ["O", 0.7366, 0.1851, 0.4897], ["O", 0.9899, 0.7862, 0.5518], ["O", 0.4504, 0.4507, 0.7519], ["O", 0.7944, 0.4841, 0.9585], ["Hf", 0.8413, 0.4311, 0.6276], ["O", 0.9738, 0.2916, 0.9541], ["O", 0.5568, 0.5544, 0.5768], ["O", 0.7207, 0.8085, 0.5975], ["N", 0.9172, 0.2584, 0.6146], ["O", 0.3479, 0.9353, 0.7598], ["O", 0.3342, 0.7669, 0.6375], ["O", 0.0072, 0.5496, 0.4894], ["Hf", 0.443, 0.6788, 0.8881], ["O", 0.2272, 0.5225, 0.7271], ["Hf", 0.3917, 0.6448, 0.5957], ["Hf", 0.6855, 0.4862, 0.9083], ["Hf", 0.952, 0.9674, 0.5426], ["O", 0.2725, 0.2623, 0.4884], ["O", 0.8005, 0.0338, 0.572], ["Hf", 0.6547, 0.1184, 0.5439], ["Si", 0.9223, 0.4378, 0.8419], ["O", 0.8721, 0.3698, 0.4605], ["O", 0.9334, 0.4446, 0.7894], ["O", 0.8295, 0.9095, 0.6707], ["O", 0.6814, 0.9993, 0.8796], ["O", 0.1762, 0.7737, 0.7121], ["N", 0.3747, 0.8943, 0.474], ["O", 0.2003, 0.7079, 0.7949], ["Hf", 0.0271, 0.9928, 0.8325], ["Hf", 0.8165, 0.6845, 0.8439], ["N", 0.5405, 0.9026, 0.6864], ["Hf", 0.0792, 0.2109, 0.9069], ["Hf", 0.6711, 0.6914, 0.5551], ["O", 0.7645, 0.4481, 0.8497], ["N", 0.2159, 0.2567, 0.7122], ["O", 0.1114, 0.0897, 0.7763]]}, "structure_after_r2scan": {"lattice_angstrom": [[10.88, 0.0, 0.0], [0.0, 10.88, 0.0], [0.0, 0.0, 30.678]], "sites_fractional": [["Si", 0.0217, 0.0124, 0.434], ["Si", 0.2223, 0.2211, 0.44], ["Si", 0.966, 0.4765, 0.4425], ["Si", 0.2767, 0.7815, 0.4492], ["Si", 0.4734, 0.9965, 0.4502], ["Si", 0.7775, 0.2561, 0.4458], ["Si", 0.5243, 0.5091, 0.44], ["Si", 0.7189, 0.7252, 0.4483], ["Si", 0.1204, 0.3769, 0.401], ["Si", 0.3741, 0.1244, 0.3981], ["Si", 0.1356, 0.8674, 0.3975], ["Si", 0.375, 0.6285, 0.4036], ["Si", 0.6337, 0.3668, 0.3991], ["Si", 0.8756, 0.1245, 0.3964], ["Si", 0.6199, 0.8812, 0.4063], ["Si", 0.8654, 0.6266, 0.4009], ["Si", 0.001, 0.252, 0.3538], ["Si", 0.252, 0.9985, 0.3532], ["Si", 0.9989, 0.7466, 0.3558], ["Si", 0.2501, 0.5026, 0.3571], ["Si", 0.5012, 0.2496, 0.3549], ["Si", 0.7454, 0.9965, 0.3561], ["Si", 0.5004, 0.753, 0.3573], ["Si", 0.75, 0.4989, 0.3541], ["Si", 0.125, 0.125, 0.3103], ["Si", 0.375, 0.375, 0.3103], ["Si", 0.125, 0.625, 0.3103], ["Si", 0.375, 0.875, 0.3103], ["Si", 0.625, 0.125, 0.3103], ["Si", 0.875, 0.375, 0.3103], ["Si", 0.625, 0.625, 0.3103], ["Si", 0.875, 0.875, 0.3103], ["Si", 0.0, 0.0, 0.266], ["Si", 0.25, 0.25, 0.266], ["Si", 0.0, 0.5, 0.266], ["Si", 0.25, 0.75, 0.266], ["Si", 0.5, 0.0, 0.266], ["Si", 0.75, 0.25, 0.266], ["Si", 0.5, 0.5, 0.266], ["Si", 0.75, 0.75, 0.266], ["Si", 0.125, 0.375, 0.2216], ["Si", 0.375, 0.125, 0.2216], ["Si", 0.125, 0.875, 0.2216], ["Si", 0.375, 0.625, 0.2216], ["Si", 0.625, 0.375, 0.2216], ["Si", 0.875, 0.125, 0.2216], ["Si", 0.625, 0.875, 0.2216], ["Si", 0.875, 0.625, 0.2216], ["Si", 0.0, 0.25, 0.1773], ["Si", 0.25, 0.0, 0.1773], ["Si", 0.0, 0.75, 0.1773], ["Si", 0.25, 0.5, 0.1773], ["Si", 0.5, 0.25, 0.1773], ["Si", 0.75, 0.0, 0.1773], ["Si", 0.5, 0.75, 0.1773], ["Si", 0.75, 0.5, 0.1773], ["Si", 0.125, 0.125, 0.133], ["Si", 0.375, 0.375, 0.133], ["Si", 0.125, 0.625, 0.133], ["Si", 0.375, 0.875, 0.133], ["Si", 0.625, 0.125, 0.133], ["Si", 0.875, 0.375, 0.133], ["Si", 0.625, 0.625, 0.133], ["Si", 0.875, 0.875, 0.133], ["Si", 0.0025, 0.9995, 0.088], ["Si", 0.2482, 0.2493, 0.0913], ["Si", 0.9998, 0.502, 0.0879], ["Si", 0.2487, 0.7518, 0.0859], ["Si", 0.5002, 0.9981, 0.0872], ["Si", 0.7509, 0.2482, 0.0879], ["Si", 0.4976, 0.501, 0.088], ["Si", 0.7488, 0.752, 0.0881], ["Si", 0.1218, 0.3663, 0.0466], ["Si", 0.3642, 0.1218, 0.0462], ["Si", 0.1277, 0.8822, 0.0399], ["Si", 0.3727, 0.6235, 0.0408], ["Si", 0.6242, 0.3737, 0.0439], ["Si", 0.8798, 0.1264, 0.0434], ["Si", 0.6208, 0.8701, 0.0406], ["Si", 0.8827, 0.6364, 0.0432], ["Si", 0.0259, 0.228, 0.9977], ["Si", 0.2303, 0.0297, 0.9943], ["Si", 0.9802, 0.7849, 0.9951], ["Si", 0.2595, 0.4712, 0.0027], ["Si", 0.4647, 0.2693, 0.0056], ["Si", 0.7734, 0.9796, 0.0027], ["Si", 0.5201, 0.7193, 0.9944], ["Si", 0.7369, 0.5233, 0.0055], ["N", 0.1709, 0.0558, 0.8677], ["O", 0.3994, 0.8573, 0.8589], ["O", 0.9449, 0.0777, 0.8911], ["Hf", 0.4393, 0.8281, 0.7946], ["Hf", 0.5317, 0.0792, 0.6529], ["Hf", 0.2569, 0.1079, 0.7429], ["Hf", 0.6179, 0.1409, 0.9137], ["O", 0.0229, 0.9752, 0.6086], ["O", 0.3702, 0.1747, 0.7891], ["O", 0.9684, 0.9494, 0.4784], ["Si", 0.1187, 0.7634, 0.7558], ["Hf", 0.4149, 0.3313, 0.9082], ["N", 0.4041, 0.4965, 0.6329], ["Hf", 0.0775, 0.2866, 0.6745], ["N", 0.1598, 0.2221, 0.6116], ["O", 0.688, 0.6725, 0.8873], ["O", 0.9845, 0.3194, 0.864], ["Hf", 0.4072, 0.9393, 0.5398], ["Hf", 0.3286, 0.0049, 0.8906], ["N", 0.9483, 0.4525, 0.6903], ["N", 0.4777, 0.6293, 0.8202], ["O", 0.6084, 0.2769, 0.5553], ["N", 0.1739, 0.4395, 0.6535], ["N", 0.8919, 0.8609, 0.8509], ["N", 0.8932, 0.181, 0.6933], ["Hf", 0.9159, 0.7924, 0.6099], ["O", 0.4993, 0.7802, 0.5542], ["O", 0.0478, 0.885, 0.7723], ["O", 0.179, 0.5071, 0.9602], ["O", 0.4858, 0.2019, 0.9572], ["O", 0.8404, 0.6036, 0.5806], ["O", 0.0142, 0.6556, 0.7466], ["Hf", 0.5502, 0.3862, 0.6078], ["N", 0.5091, 0.0728, 0.5006], ["Hf", 0.1003, 0.5846, 0.6862], ["Hf", 0.9584, 0.0424, 0.7333], ["N", 0.1302, 0.1323, 0.9727], ["O", 0.4665, 0.2685, 0.6539], ["O", 0.0126, 0.6598, 0.6362], ["O", 0.0876, 0.4141, 0.5595], ["N", 0.9555, 0.5714, 0.8707], ["O", 0.6969, 0.1259, 0.6211], ["Hf", 0.0969, 0.6352, 0.5312], ["Hf", 0.3484, 0.5848, 0.7719], ["O", 0.0446, 0.7339, 0.9497], ["Hf", 0.7259, 0.8448, 0.6971], ["N", 0.4525, 0.1493, 0.8753], ["O", 0.775, 0.6732, 0.7003], ["O", 0.3436, 0.0259, 0.6668], ["Hf", 0.842, 0.9448, 0.9091], ["Si", 0.0453, 0.2732, 0.5741], ["Hf", 0.3554, 0.3961, 0.6913], ["O", 0.2431, 0.313, 0.8987], ["O", 0.039, 0.1714, 0.5364], ["O", 0.6202, 0.1486, 0.706], ["O", 0.6263, 0.6121, 0.9838], ["O", 0.2005, 0.7228, 0.4911], ["N", 0.7053, 0.4, 0.6467], ["O", 0.4928, 0.3544, 0.834], ["O", 0.1076, 0.0552, 0.6889], ["Hf", 0.4502, 0.2714, 0.5101], ["Si", 0.4789, 0.2055, 0.8225], ["O", 0.7954, 0.9451, 0.7457], ["O", 0.8879, 0.0927, 0.7976], ["Hf", 0.3822, 0.8455, 0.6906], ["O", 0.6114, 0.1561, 0.805], ["O", 0.4304, 0.7159, 0.7379], ["O", 0.7374, 0.6238, 0.7904], ["Hf", 0.1034, 0.6019, 0.9137], ["O", 0.2599, 0.6463, 0.8868], ["Hf", 0.2496, 0.4133, 0.5949], ["O", 0.4726, 0.7547, 0.9456], ["Hf", 0.1938, 0.0441, 0.6259], ["Hf", 0.7318, 0.2864, 0.7], ["Hf", 0.6035, 0.4822, 0.7979], ["O", 0.6196, 0.6133, 0.4596], ["O", 0.6062, 0.8767, 0.794], ["O", 0.7176, 0.0483, 0.9574], ["O", 0.5087, 0.0368, 0.5846], ["O", 0.3883, 0.3234, 0.5669], ["O", 0.7529, 0.762, 0.4989], ["Hf", 0.722, 0.0124, 0.8063], ["Hf", 0.8711, 0.0996, 0.6287], ["O", 0.6425, 0.3123, 0.9079], ["O", 0.3717, 0.3771, 0.9817], ["O", 0.716, 0.4089, 0.7493], ["O", 0.2378, 0.9774, 0.5647], ["O", 0.3121, 0.9761, 0.9531], ["O", 0.2556, 0.5876, 0.5652], ["Hf", 0.8566, 0.5448, 0.7417], ["O", 0.1224, 0.1138, 0.4515], ["N", 0.8718, 0.8835, 0.9746], ["O", 0.4813, 0.4286, 0.4822], ["O", 0.4927, 0.5053, 0.9083], ["O", 0.7366, 0.1817, 0.4893], ["O", 0.0111, 0.7913, 0.5531], ["O", 0.4682, 0.4534, 0.7485], ["O", 0.7954, 0.4752, 0.9594], ["Hf", 0.8667, 0.4643, 0.6267], ["O", 0.9766, 0.2939, 0.9532], ["O", 0.5746, 0.5563, 0.5758], ["O", 0.7358, 0.8083, 0.5997], ["N", 0.9249, 0.2855, 0.6091], ["O", 0.348, 0.9387, 0.7517], ["O", 0.339, 0.7721, 0.6336], ["O", 0.0117, 0.5472, 0.4864], ["Hf", 0.4354, 0.6773, 0.887], ["O", 0.24, 0.5195, 0.7269], ["Hf", 0.4089, 0.6505, 0.5942], ["Hf", 0.6852, 0.4941, 0.9103], ["Hf", 0.0121, 0.9923, 0.5376], ["O", 0.2841, 0.256, 0.4866], ["O", 0.8408, 0.0313, 0.561], ["Hf", 0.6673, 0.109, 0.5457], ["Si", 0.9172, 0.4367, 0.8436], ["O", 0.8718, 0.3684, 0.4596], ["O", 0.9365, 0.4531, 0.792], ["O", 0.8629, 0.9204, 0.6624], ["O", 0.6949, 0.012, 0.8735], ["O", 0.1806, 0.7667, 0.7069], ["N", 0.3717, 0.8905, 0.4722], ["O", 0.2246, 0.7204, 0.7906], ["Hf", 0.0253, 0.0027, 0.8303], ["Hf", 0.8225, 0.6865, 0.8451], ["N", 0.5562, 0.8994, 0.678], ["Hf", 0.0817, 0.2133, 0.9066], ["Hf", 0.686, 0.6935, 0.5544], ["O", 0.757, 0.4471, 0.8491], ["N", 0.238, 0.2621, 0.7088], ["O", 0.1006, 0.1059, 0.7745]]}, "definitions": "The barrier for holes is the channel's valence edge less the insulator's, and that for electrons is the insulator's conduction edge less the channel's. By our own rule, the glass's valence edge passes over one filled level for every 20 anions, which in oxides usually puts it 0.2 to 0.7 eV under the highest, and with nitrogen can put it further. Its conduction edge passes over up to as many empty levels that are spread over fewer than ten atoms.", "run_times": ["r²SCAN and HSE06 on the channel's crystal in our DFT code (8 atoms): 26 s on 16 vCPUs (Intel Xeon).", "melt, quench and vibrations of the glass with PET-MAD, 6 runs (107 atoms): 871 to 2,624 s each on 4 vCPUs (AMD EPYC, Intel Xeon).", "r²SCAN relaxation of the glass in our DFT code, 6 runs (107 atoms): 244 to 1,054 s each on 16 vCPUs (AMD EPYC, Intel Xeon).", "levels of the glass in our DFT code, once with HSE06 and twice with dielectric-dependent PBE0, 6 runs (107 atoms): 476 to 722 s each on 16 vCPUs (AMD EPYC, Intel Xeon).", "melt and quench of the insulator on the channel with PET-MAD, 10 runs (218 atoms): 851 to 2,001 s each on 16 vCPUs (AMD EPYC, Intel Xeon).", "r²SCAN relaxation of the stack in our DFT code, 10 runs (218 atoms): 180 to 528 s each on 16 vCPUs (AMD EPYC, Intel Xeon)."]}